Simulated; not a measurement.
{"formula": "Nb4Ru5Zn", "space_group": "P4/mmm", "property": "Bader charges", "method": {"name": "r²SCAN, with Bader's analysis of the density", "program": "our DFT code", "known_error": "In our tests on over 100 crystals, our DFT code's and VASP's mean charges of an element differed by 0.01 e in the median, and by about 0.3 e at most, in perchlorates, where our DFT code's match a calculation with all the electrons."}, "notes": ["Sites are numbered by element in the order of the structure's list, and are given only where an element's atoms differ by 0.05 e or more.", "A Bader charge is not an oxidation state: in a salt it's usually smaller, and in an alloy it also counts how the atoms share the space.", "Our own script averages the atoms' charges, and gives any maximum of the density on a bond between two like atoms of a non-metal or metalloid to those atoms.", "Electrons between the atoms, as in an electride, count as an atom's unless the density has a maximum there.", "The remaining notes are on the crystal's structure and ground state.", "r²SCAN can give a metal moments that are too large, or that the real one lacks, and can choose the wrong order."], "caution": "The crystal's structure or ground state is in some doubt; see the notes after the results.", "structure": {"cell": {"a": 3.159, "c": 15.371}, "sites": [["Nb", "2g", 0, 0, 0.1027], ["Nb", "2g", 0, 0, 0.3118], ["Ru", "1c", 0.5, 0.5, 0], ["Ru", "2h", 0.5, 0.5, 0.2047], ["Ru", "2h", 0.5, 0.5, 0.4027], ["Zn", "1b", 0, 0, 0.5]], "relaxed_in": "r²SCAN", "starting_structure": "a calculated one from the Alexandria database"}, "values": {"mean_charges_e": {"Nb": 1.2, "Ru": -1.01, "Zn": 0.23}, "charges_of_unlike_sites_e": {"Nb1": 1.15, "Nb2": 1.26, "Ru1": -1.14, "Ru2": -1.12, "Ru3": -0.84}, "mean_basin_volumes_Å3": {"Nb": 12.9, "Ru": 18.0, "Zn": 11.8}}, "ground_state": {"method": "r²SCAN", "program": "our DFT code", "energy_above_hull_meV_per_atom": 55, "magnetic_order": "ferromagnetic", "kind_of_order_is_decided_in_this_method": false}, "notes_on_the_results": {"notes": ["The remaining notes are on the crystal's structure and ground state.", "The magnetic order is undecided, since the lowest states are too close to rank with confidence.", "The ground state leaves out spin–orbit coupling, which is strong on Ru, and can change or remove the moments, and with them the order and any gap."]}, "run_times": {"this_property": ["Our DFT code, r²SCAN single point with Bader charges (10 atoms, 576 k-points, spin-polarised): 84 s on 4 vCPUs (AMD EPYC)."]}}